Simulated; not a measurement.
{"formula": "ScAuZn3", "space_group": "Imm2", "property": "orbital make-up of the electronic states", "method": {"name": "r²SCAN, with Löwdin's projections of the states", "program": "our DFT code", "known_error": "In our tests on 61 crystals, our DFT code and VASP agreed within 0.05 eV on a centre and 1 point on a share nine times in ten, but another choice of orbitals often changes a share by 10 to 60% of itself, and typically moves a centre by 0.1 eV, or by 0.3 for an early metal's d and 0.7 for a metal's p."}, "notes": ["Our DFT code projects the states on free atoms' orbitals, made orthogonal by Löwdin's method, and our own script averages over energy, so counts and shares are approximate.", "A shell's centre is the mean energy of the middle 80% of its filled states, over all its element's atoms, and its marks are the means around their 10% and 90% points. Its count includes its share of the bonds, so a formally empty shell has one too.", "In our tests against measurement (in arXiv:1505.05245 and arXiv:2007.11150), r²SCAN put the d states of Zn and Cd 1.6 to 3.2 eV too high.", "Energies are from the Fermi level, and states are counted down to −12 eV, or −17 for Sc 3d and Zn 3d. A shell may have gaps between its marks, so its centre is a mean and needn't be a level. Weight in a distant band can pull a mark far out, and the centre too.", "Densities of states are of both spins, and are converged to about 5%, except beside narrow peaks and in dips. Those at the Fermi level are averaged over about 0.1 eV, so beside a steep edge they take in its tail.", "The d shell of Sc is wide enough to take in part of the neighbours' states, so its weight in the filled states and at the Fermi level can be too high.", "These states are calculated without spin–orbit coupling, which would split Au 5d."], "caution": "Some of these results are doubtful; see the notes after them.", "structure": {"cell": {"a": 4.438, "b": 6.097, "c": 6.093}, "sites": [["Sc", "2a", 0, 0, 0], ["Au", "2b", 0, 0.5, 0.2014], ["Zn", "2b", 0, 0.5, 0.793], ["Zn", "4d", 0, 0.197, 0.502]], "relaxed_in": "r²SCAN", "starting_structure": "a calculated one from the Alexandria database"}, "values": {"filled_shells": {"Sc 3d": {"electrons_per_atom": 2.3, "centre_eV": -2.05, "lower_mark_eV": -6.3, "upper_mark_eV": -0.3}, "Au 5d": {"electrons_per_atom": 9.7, "centre_eV": -5.34, "lower_mark_eV": -7.0, "upper_mark_eV": -4.2}, "Zn 3d": {"electrons_per_atom": 10.0, "centre_eV": -7.74, "lower_mark_eV": -8.3, "upper_mark_eV": -7.1}}, "states_at_the_fermi_level_per_eV_per_atom": 0.35, "mean_states_per_eV_per_atom_in_ranges_from_the_fermi_level": {"−1.5 to 0 eV": 0.38, "−0.3 to 0 eV": 0.36, "0 to 0.3 eV": 0.34, "0 to 1.5 eV": 0.47}, "shares_at_the_fermi_level_percent": {"Sc 3d": 52, "Au 5d": 4, "Zn 3d": 1, "the rest": 43}, "states_at_the_fermi_level_per_eV_per_atom_of_its_element": {"Sc 3d": 0.91, "Au 5d": 0.062, "Zn 3d": 0.007}}, "ground_state": {"method": "r²SCAN", "program": "our DFT code", "energy_above_hull_meV_per_atom": 68, "magnetic_order": "none"}, "notes_on_the_results": {"notes": ["Within 1.5 eV of the Fermi level the density of states, per eV and atom and averaged over about 0.1 eV, is highest (0.83) at +1.25 eV. Within 1.5 eV of the Fermi level it is lowest (0.30) at +0.50 eV.", "The rest of the states lies in shells that aren't named, such as most elements' outer s, or in no orbital, as between the atoms. At the Fermi level it is so large that the named shells are a poor description. Most metals' empty p shells aren't projected on, so their neighbours' counts and shares take in part of that weight."]}, "run_times": {"this_property": ["Our DFT code, r²SCAN single point with density of states (5 atoms, 10×10×10 k-mesh, 18×18×18 k-mesh for the density of states): 26 s on 16 vCPUs (AMD EPYC)."]}}